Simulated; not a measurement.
{"formula": "C12H10Na2O6P2", "space_group": "C2/c", "property": "orbital make-up of the electronic states", "method": {"name": "r²SCAN+rVV10, with Löwdin's projections of the states", "program": "our DFT code", "known_error": "In our tests on 61 crystals, our DFT code and VASP agreed within 0.05 eV on a centre and 1 point on a share nine times in ten, but another choice of orbitals often changes a share by 10 to 60% of itself, and typically moves a centre by 0.1 eV, or by 0.3 for an early metal's d and 0.7 for a metal's p."}, "notes": ["Our DFT code projects the states on free atoms' orbitals, made orthogonal by Löwdin's method, and our own script averages over energy, so counts and shares are approximate.", "A shell's centre is the mean energy of the middle 80% of its filled states, over all its element's atoms, and its marks are the means around their 10% and 90% points. Its count includes its share of the bonds, so a formally empty shell has one too.", "What a shell has below the lowest energy that is counted, as in the 2s bands of N, O and F, is left out, so its count can be short.", "Energies are from the valence-band top, and states are counted down to −12 eV. A shell may have gaps between its marks, so its centre is a mean and needn't be a level. Weight in a distant band can pull a mark far out, and the centre too.", "The shares of the highest filled and the lowest empty state are means over any states that are degenerate with them. Those within 0.3 eV can differ, since a flatter band nearby can outweigh that state.", "The rest of the states lies in shells that aren't named, such as most elements' outer s, or in no orbital, as between the atoms. Most metals' empty p shells aren't projected on, so their neighbours' counts and shares take in part of that weight.", "The remaining notes are on the crystal's structure and ground state.", "The gap in r²SCAN+rVV10 is typically 20 to 30% too narrow, by our tests."], "values": {"filled_shells": {"H 1s": {"electrons_per_atom": 0.6, "centre_eV": -5.78, "lower_mark_eV": -9.7, "upper_mark_eV": -2.6}, "C 2p": {"electrons_per_atom": 2.9, "centre_eV": -4.32, "lower_mark_eV": -9.2, "upper_mark_eV": -0.7}, "P 3p": {"electrons_per_atom": 1.3, "centre_eV": -5.75, "lower_mark_eV": -9.2, "upper_mark_eV": -3.2}, "O 2p": {"electrons_per_atom": 5.1, "centre_eV": -3.26, "lower_mark_eV": -7.2, "upper_mark_eV": -1.4}}, "shares_within_0.3_eV_of_the_valence_band_top_percent": {"C 2p": 89, "O 2p": 10, "the rest": 1}, "shares_within_0.3_eV_of_the_conduction_band_bottom_percent": {"C 2p": 89, "O 2p": 3, "P 3p": 3, "the rest": 5}, "shares_of_the_highest_filled_state_percent": {"C 2p": 87, "O 2p": 12, "the rest": 1}, "shares_of_the_lowest_empty_state_percent": {"C 2p": 89, "O 2p": 3, "P 3p": 3, "the rest": 5}}, "structure": {"cell": {"a": 27.742, "b": 7.393, "c": 6.343, "beta": 99.51}, "sites": [["Na", "4e", 0, 0.0437, 0.25], ["Na", "4e", 0, 0.6062, 0.25], ["H", "8f", 0.0753, 0.3514, 0.1648], ["H", "8f", 0.1076, 0.1245, 0.9161], ["H", "8f", 0.1725, 0.3985, 0.4357], ["H", "8f", 0.1861, 0.1121, 0.1472], ["H", "8f", 0.2517, 0.3852, 0.6645], ["C", "8f", 0.1339, 0.2648, 0.6602], ["C", "8f", 0.1391, 0.1828, 0.8608], ["C", "8f", 0.1754, 0.3358, 0.5921], ["C", "8f", 0.1842, 0.1762, 0.9924], ["C", "8f", 0.2206, 0.3282, 0.7235], ["C", "8f", 0.226, 0.251, 0.9286], ["P", "8f", 0.0746, 0.2941, 0.5032], ["O", "8f", 0.0386, 0.1659, 0.5781], ["O", "8f", 0.0593, 0.4914, 0.5094], ["O", "8f", 0.0786, 0.2431, 0.2643]], "relaxed_in": "r²SCAN+rVV10", "starting_structure": "a measured one from the Crystallography Open Database"}, "ground_state": {"method": "r²SCAN+rVV10", "program": "our DFT code", "energy_above_hull_meV_per_atom": 125, "magnetic_order": "none"}, "run_times": {"this_property": ["Our DFT code, r²SCAN+rVV10 single point with density of states (64 atoms, 4×4×4 k-mesh, 576-point k-mesh for the density of states): 2.9 min on 16 vCPUs (AMD EPYC)."]}}